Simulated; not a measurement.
{"fragment": "PF3", "formula": "PF3", "face": "MnP-type RhSi(011)", "about": "Part of a network of reactions for the thermal atomic layer deposition of RhSi on itself. The slab was cut from the crystal at rev-vdW-DF2's lattice (a = 5.570, b = 3.107, c = 6.393 Å), and is 7.0 Å thick, with its lowest 50% of atoms held and Si outermost. In rev-vdW-DF2 it had the lowest surface energy of 38 endings of 9 low-index faces that aren't polar, each in its smallest cell, at chemical potentials midway between those of the film's equilibria with its two neighbouring solids. In rev-vdW-DF2's tests of this slab with Cl, CO and an adatom, a finer k-mesh than the energies' moved an energy of adsorption by up to 0.02 eV (1.2%), and more held layers by 0.05 eV (3.8%), where the percentages are of those energies' mean size. The film is taken to be this form of the crystal, though it may grow in another, or be amorphous.", "method": "Plane-wave PAW DFT. rev-vdW-DF2 made the structures and vibrations, from starts that learned potentials proposed, and r²SCAN+rVV10, optB88-vdW and RPBE are single points on those structures. optB88-vdW is close kin to rev-vdW-DF2, so their agreement shows little, and RPBE has no dispersion, so it binds large fragments too weakly. A star marks what is adsorbed. Each fragment is alone in its cell on a clean face, where a film that grows is crowded and rough. Energies are electronic, with no zero-point energy unless they say so. The slab is Rh48Si48, with its lowest 48 atoms held, in a cell of 1.58 nm² by 22.5 Å, with a dipole correction. Its k-mesh is 2×2 shifted for structures and 2×2 shifted for energies, which are extrapolated from a Gaussian smearing of 0.2 eV. Each energy had a search for lower electronic states. rev-vdW-DF2's also tested for a magnet, and the other methods have spin only where it found one. Free molecules and solids were relaxed in rev-vdW-DF2 too, in cells and meshes of their own, and each method has one cutoff for them and the slab. Atoms count as bonded within 1.22 times the sum of their covalent radii plus 0.1 Å, and hollows of different stacking aren't told apart. Wavenumbers are with the slab held still, so by the reduced mass the stretch of a bond to one of its atoms is too low, by up to about half where that atom is much the lighter.", "search": "The learned potential PET-MAD relaxed 112 starts, which were made by docking it at random sites. It then tried 64 changes to the lowest. Another learned potential relaxed 144 more starts. DFT relaxed 3 of the proposed structures.", "known_errors": ["Against 9 binding energies of H, O and small molecules on Ru, Rh and Ir, derived from measurements, the mean absolute error was 0.33 eV (29% of the mean size) in rev-vdW-DF2, 0.49 (43%) in r²SCAN+rVV10, 0.33 (29%) in optB88-vdW and 0.29 (25%) in RPBE. In rev-vdW-DF2, all of them were too strong. RPBE's error is mostly that of NH₃ and two alkanes, which it binds too weakly or not at all. In rev-vdW-DF2, 7 differences between them of over 0.2 eV (0.61 on average) were 25% off, and 100% had the right sign. So rev-vdW-DF2 missed our pass mark (0.2 eV and 25%, with differences under 50% off and 85% right in sign). Trends between faces are barely tested. No measured case had a halogen, a precursor or a large ligand, or was on Mo or a compound.", "A random 75 early fragments were searched again, about three times as hard and from another seed. In rev-vdW-DF2 that found a state over 0.1 eV lower (3% of a mean formation energy) in 6 of them, by at most 0.8 eV. The larger ones among them had had about 50 to 65 starts on PET-MAD, where later ones have 112."], "first_starts_that_became_something_else_on_PET-MAD": {"PF2* + F*": 28, "PF* + 2 F*": 6}, "adsorption_energy_eV": {"reaction": "PF3(g) → PF3*", "rev-vdW-DF2": -1.17, "r²SCAN+rVV10": -1.45, "optB88-vdW": -1.17, "RPBE": -0.59, "range": "0.86 eV, 79% of their mean size (0.28 eV without RPBE)", "signs": "agree"}, "formation_energy_eV": {"reaction": "3 HF(g) + PH3(g) → PF3* + 3 H2(g)", "rev-vdW-DF2": -2.58, "r²SCAN+rVV10": -2.85, "optB88-vdW": -2.72, "RPBE": -1.6, "range": "1.25 eV, 51% of their mean size (0.27 eV without RPBE)", "signs": "agree"}, "desorption": {"about": "Whole, by detailed balance with an ideal gas, assuming that every collision sticks with no barrier, on 15 sites a nm². It may react sooner. The adsorbate's atoms vibrate harmonically on a rigid slab, with imaginary modes and those under 50 cm⁻¹ raised to that, which understates the entropy of what is loosely bound.", "°C": [200, 300, 400], "rev-vdW-DF2_zero_point_change_on_adsorbing_eV": 0.05, "free_energy_of_adsorption_at_10_Pa_eV": {"rev-vdW-DF2": [0.09, 0.34, 0.58], "r²SCAN+rVV10": [-0.19, 0.06, 0.3], "optB88-vdW": [0.09, 0.34, 0.58], "RPBE": [0.68, 0.93, 1.17]}, "log10_rate_constant_per_s": {"rev-vdW-DF2": [4.9, 6.9, 8.2], "r²SCAN+rVV10": [1.9, 4.4, 6.1], "optB88-vdW": [4.9, 6.9, 8.2], "RPBE": [11.2, 12.0, 12.6], "range": [9.3, 7.6, 6.5], "range_without_RPBE": [3.0, 2.5, 2.1]}}, "in_rev-vdW-DF2": {"bonded": "P to 1 Rh", "bonds_to_the_slab_Å": {"P2–Rh(s)": [2.22]}, "own_bonds_Å": {"F1–P2": 1.58, "P2–F3": 1.59, "P2–F4": 1.59}, "bader_charge_e": -0.03, "bader_charges_e": {"F1": -0.8, "P2": 2.37, "F3": -0.81, "F4": -0.8}, "work_function_eV": {"clean": 4.84, "with_it": 4.99}, "d_band_centre_of_the_bonded_atoms_when_clean_eV": -2.07, "largest_move_of_a_slab_atom_Å": 0.29, "wavenumbers_cm-1": "40 43 54 176 180 186 336 349 478 789 794 809", "poses_and_their_eV_above_it_on_the_structures_mesh": [["P to 1 Rh", 0.0], ["P to 1 Rh", 0.15]], "structure_Å": "F1 0.00 0.00 2.51; P2 -0.05 -1.44 1.86; F3 -1.49 -1.86 2.38; F4 0.79 -2.19 2.98; Rh(s) 0.63 -1.68 -0.25"}, "run_times": ["a search for a fragment's poses with the learned potential PET-MAD (100 atoms): 858 s on 16 vCPUs (AMD EPYC).", "relaxations with a learned potential, and not DFT (100 atoms): 11 s on one shared H100.", "rev-vdW-DF2 relaxation of a slab, 4 runs (96 to 100 atoms): 34 to 109 s each on 16 vCPUs (AMD EPYC).", "rev-vdW-DF2 single point on a slab, with a search for lower electronic states, 3 runs (96 to 100 atoms): 20 to 279 s each on 16 vCPUs (AMD EPYC).", "r²SCAN+rVV10 single point on a slab, with a search for lower electronic states, 2 runs (96 to 100 atoms): 98 to 207 s each on 16 vCPUs (AMD EPYC, Intel Xeon).", "optB88-vdW single point on a slab, with a search for lower electronic states, 2 runs (96 to 100 atoms): 33 to 34 s each on 16 vCPUs (AMD EPYC).", "RPBE single point on a slab, with a search for lower electronic states, 2 runs (96 to 100 atoms): 19 to 25 s each on 16 vCPUs (AMD EPYC).", "rev-vdW-DF2 force constants of an adsorbate by finite differences in the DFT code (100 atoms): 483 s on 16 vCPUs (AMD EPYC)."]}